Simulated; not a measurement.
{"title": "NH₃(g) + CH₃* → NH₂* + CH₄(g), at a surface Ga atom on otherwise H-covered GaN(0001), strained by +3.0% in its plane", "sort": "exchange with a surface group", "process": "epitaxy on GaN from the vapour, or its doping, pretreatment or contamination", "equation": "NH₃(g) + CH₃* → NH₂* + CH₄(g)", "surface": "H-covered GaN(0001), strained by +3.0% in its plane: the face that ends in Ga. Three top atoms in four bear H, except at the reacting site. The site is two neighbouring top atoms (Ga and Ga), of which the first bears CH₃ and the second H. The step takes place at the first of those two atoms. In the equation, * marks a group on the surface.", "molecules": ["ammonia"], "series": [{"series": "exchange with a surface group, as the strain changes (reaction: NH₃(g) + CH₃* → NH₂* + CH₄(g); crystal: GaN; face: (0001); cover of the other sites: H; other atom's group: H; at a surface Ga atom, with one top atom in four uncovered)", "what_changes": "the strain", "here": "strained by +3.0% in its plane"}], "method": {"slab": "The slab has 8 atomic layers, and was built, before its strain, at the bulk's r²SCAN+rVV10 lattice constants. Its lowest two layers are held, as is the underside's ending of H on three dangling bonds in four and BF₃ on the fourth. The top's reconstruction and cover were chosen, and weren't tested against others. For this record DFT relaxed all but the 45 held atoms of the slab's 129 (Ga₄₈B₃CH₂₀N₄₈F₉), in a periodic cell of 11.34 by 11.34 Å at 120° (1.11 nm²) that is 25 Å high.", "dft": "Plane-wave PAW DFT in our DFT code, with a cutoff of 570 eV (around which the plane waves fade out), a 2×2 mesh of k-points shifted from Γ by 0.5 and 0.5 of a step, Gaussian smearing of 0.02 eV and a dipole correction. Each gas is one molecule in a box, at the same cutoff. Structures were converged on r²SCAN+rVV10's own forces, to 0.03 eV/Å unless a doubt says otherwise, by our optimiser, in which a learned potential only chooses the next point. Each energy is then a single point with a search for lower electronic states, magnetic ones included. The values in HSE06-D3(BJ), rev-vdW-DF2, RPBE and ωB97M-V are such single points on r²SCAN+rVV10's structures, and not those methods' own minima or saddles. RPBE has no dispersion term, so can put a state that dispersion binds, as it does a large adsorbed molecule, far too high.", "search": "Paths were searched with the potential PET-MAD (PET-MAD-S 1.6, learned from r²SCAN without spin), with D3(BJ) added. From 1 choice of reacting atoms it relaxed 96 poses with the bonds half made, tried to climb from 2 of them to saddles, and drove the bonds from 10 other starts, and found 12 paths, repeats included. One of the lowest paths was then tried in DFT. Each saddle has a negative curvature in DFT, and was followed down on both sides. A lower path, or another reaction altogether, may exist. Any barrier between the gas and the path's start wasn't searched for in DFT.", "zero_point_terms": "They are harmonic, from the vibrations of 12 atoms at and around the reacting bonds, with all the others held. Each is for r²SCAN+rVV10's own states, and needn't suit a method whose value is between others.", "warnings": "The optimiser's points go through the program's interface for dynamics, which can warn of a trajectory's energy whenever the search jumps to an unrelated structure. A real change of electronic state at a given structure shows against its single point, and is then listed as a doubt."}, "known_errors": ["This sort of step hasn't been checked against measurements. Where 17 of our saddles' energies from the gas were set against experiments, mostly for small molecules on silicon and metals, r²SCAN+rVV10 was off by 0.38 eV on average (70% of their mean size), and too low in 16. On the same structures the error was 0.30 eV (55%) in rev-vdW-DF2, 0.28 eV (51%) in RPBE.", "In 94 random steps of this kind, a second search with two to four times the tries found a path more than 0.1 eV lower, or one with no barrier, in 6, where barriers averaged 1.0 eV. Six slower ones hadn't ended, and neither search can find a mechanism that wasn't among its routes.", "On our structures, mostly of non-metals, VASP's single points repeated 133 of r²SCAN+rVV10's barriers to 0.008 eV on average (1% of their mean size), and 159 reaction energies to 0.012 eV (1%). A finer k-mesh moved such values by under 0.01 eV on average (under 1%), and by 0.17 eV at most.", "Energies are electronic ones, extrapolated to no smearing, with no zero-point, thermal or entropy terms and no spin–orbit coupling. They hold for this slab and coverage, and the slab's size wasn't varied for this case."], "reacting_bonds": {"site_and_mechanism": "the molecule's H atom bonds to the surface group's C atom, and the rest of the molecule stays on the surface", "bonds_to_form": ["H131–C126"], "bonds_to_break": ["N130–H131", "Ga6–C126"], "pairs_that_the_search_drew_together": ["N130–Ga6"]}, "outcome": "One saddle was found on the path.", "values": [{"quantity": "barrier", "definition": "The energy of the saddle less that of the path's start.", "eV": {"r²SCAN+rVV10": 1.49, "HSE06-D3(BJ)": 1.57, "rev-vdW-DF2": 1.45, "RPBE": 1.5, "ωB97M-V": 1.68}, "agreement": "The slab's 4 methods with dispersion span 0.23 eV, or 15% of r²SCAN+rVV10's value.", "zero_point_term_to_add_eV": {"r²SCAN+rVV10": -0.17}}, {"quantity": "saddle's energy from the gas", "definition": "The energy of the saddle less that of the reactants apart. It's negative where the saddle lies below the gas's level.", "eV": {"r²SCAN+rVV10": -0.43, "HSE06-D3(BJ)": -0.33, "rev-vdW-DF2": -0.25, "RPBE": 0.37, "ωB97M-V": -0.25}, "agreement": "The slab's 4 methods with dispersion agree on the sign, and span 0.18 eV, or 42% of r²SCAN+rVV10's value. RPBE, without dispersion, has the opposite sign to r²SCAN+rVV10.", "zero_point_term_to_add_eV": {"r²SCAN+rVV10": -0.03}}, {"quantity": "reverse barrier", "definition": "The energy of the saddle less that of the path's end.", "eV": {"r²SCAN+rVV10": 0.26, "HSE06-D3(BJ)": 0.29, "rev-vdW-DF2": 0.29, "RPBE": 0.42, "ωB97M-V": 0.42}, "agreement": "The slab's 4 methods with dispersion span 0.16 eV, or 62% of r²SCAN+rVV10's value.", "zero_point_term_to_add_eV": {"r²SCAN+rVV10": -0.06}}, {"quantity": "adsorption energy", "definition": "The energy of the path's start less that of the reactants apart. It's negative where the gas binds, before it reacts. Only places near the reacting sites were searched.", "eV": {"r²SCAN+rVV10": -1.92, "HSE06-D3(BJ)": -1.9, "rev-vdW-DF2": -1.7, "RPBE": -1.13, "ωB97M-V": -1.93}, "agreement": "The slab's 4 methods with dispersion agree on the sign, and span 0.23 eV, or 12% of r²SCAN+rVV10's value. RPBE, without dispersion, has the same sign as r²SCAN+rVV10.", "zero_point_term_to_add_eV": {"r²SCAN+rVV10": 0.14}}, {"quantity": "reaction energy", "definition": "The energy of the products apart less that of the reactants apart. It's negative where the step releases energy. The surface after was relaxed from this path's end, and may not be in its lowest form.", "eV": {"r²SCAN+rVV10": -0.6, "HSE06-D3(BJ)": -0.51, "rev-vdW-DF2": -0.56, "RPBE": -0.47, "ωB97M-V": -0.52}, "agreement": "The slab's 4 methods with dispersion agree on the sign, and span 0.09 eV, or 15% of r²SCAN+rVV10's value. RPBE, without dispersion, has the same sign as r²SCAN+rVV10.", "zero_point_term_to_add_eV": {"r²SCAN+rVV10": 0.04}}, {"quantity": "reaction energy before anything leaves", "definition": "The energy of the path's end less that of the reactants apart.", "eV": {"r²SCAN+rVV10": -0.69, "HSE06-D3(BJ)": -0.62, "rev-vdW-DF2": -0.54, "RPBE": -0.06, "ωB97M-V": -0.67}, "agreement": "The slab's 4 methods with dispersion agree on the sign, and span 0.15 eV, or 22% of r²SCAN+rVV10's value. RPBE, without dispersion, has the same sign as r²SCAN+rVV10.", "zero_point_term_to_add_eV": {"r²SCAN+rVV10": 0.03}}, {"quantity": "desorption energy of what leaves", "definition": "The energy of the products apart less that of the path's end. It includes the surface's relaxation afterwards, and no barrier to it was searched for.", "eV": {"r²SCAN+rVV10": 0.09, "HSE06-D3(BJ)": 0.11, "rev-vdW-DF2": -0.03, "RPBE": -0.42, "ωB97M-V": 0.15}, "agreement": "The slab's 4 methods with dispersion lie on both sides of zero, and span 0.18 eV. RPBE, without dispersion, has the opposite sign to r²SCAN+rVV10.", "zero_point_term_to_add_eV": {"r²SCAN+rVV10": 0.01}}], "rate_constants": {"about": "log₁₀ of rates in s⁻¹ over one saddle at one site, by harmonic transition-state theory. Each takes its method's energies, and r²SCAN+rVV10's quantum vibrations of the atoms that the zero-point terms cover, with those under 50 cm⁻¹ raised to that. The spread is that of the methods with dispersion. It isn't the whole error, since tunnelling, other paths, anharmonic motion and the other atoms' entropy are left out. None is given where a barrier is too low for the theory, or from a molecule that the method binds by under 3kT. They haven't been checked against measurements, and aren't rates of growth or etching.", "tables": [{"of": "From the gas over the saddle. It's for a free site and an ideal gas at 1 Torr, and holds while adsorbed molecules mostly desorb again. None is given where they would mostly fill the site.", "rates": [{"celsius": 700, "log10_per_second": {"r²SCAN+rVV10": 4.3, "HSE06-D3(BJ)": 3.8, "rev-vdW-DF2": 3.4, "RPBE": 0.2, "ωB97M-V": 3.4}, "spread_in_decades": 0.9}, {"celsius": 900, "log10_per_second": {"r²SCAN+rVV10": 4.0, "HSE06-D3(BJ)": 3.6, "rev-vdW-DF2": 3.2, "RPBE": 0.6, "ωB97M-V": 3.2}, "spread_in_decades": 0.8}, {"celsius": 1100, "log10_per_second": {"r²SCAN+rVV10": 3.8, "HSE06-D3(BJ)": 3.4, "rev-vdW-DF2": 3.1, "RPBE": 0.9, "ωB97M-V": 3.1}, "spread_in_decades": 0.7}]}, {"of": "From the path's start over the saddle. The molecule can desorb instead, so this doesn't rank gases by how readily they react.", "rates": [{"celsius": 700, "log10_per_second": {"r²SCAN+rVV10": 5.9, "HSE06-D3(BJ)": 5.5, "rev-vdW-DF2": 6.2, "RPBE": 5.9, "ωB97M-V": 4.9}, "spread_in_decades": 1.3}, {"celsius": 900, "log10_per_second": {"r²SCAN+rVV10": 7.1, "HSE06-D3(BJ)": 6.8, "rev-vdW-DF2": 7.3, "RPBE": 7.1, "ωB97M-V": 6.3}, "spread_in_decades": 1.0}, {"celsius": 1100, "log10_per_second": {"r²SCAN+rVV10": 8.0, "HSE06-D3(BJ)": 7.7, "rev-vdW-DF2": 8.2, "RPBE": 8.0, "ωB97M-V": 7.3}, "spread_in_decades": 0.9}]}]}, "states": {"about": "All of these are r²SCAN+rVV10's, unless a key names another method. An atom's number is its place in the cell, and a bonded neighbour is any atom within about 1.3 times the sum of the covalent radii, which at a saddle can be a mere contact. Energies count from the surface before the step, with any arriving gas far away. An imaginary wavenumber is from DFT's curvature along a direction that the optimiser's model gave, so its size is a lower limit. Stiff vibrations are the harmonic ones above 1300 cm⁻¹, of the atoms around the reacting bonds alone. A slab's gap and edges are those of the whole thin slab at its k-points, surface states and underside included, so they aren't the material's own. Those points omit Γ, so they can overstate even the slab's gap, and serve only to compare states. Where a molecule has no bound empty level, its LUMO is a state of its box. The dipole is the whole cell's, and is positive where its positive end is on top.", "in_order": [{"state": "the surface before the step", "is": "a minimum", "lengths_Å": {"Ga6–C126": 1.96}, "stiff_vibrations_per_cm": [1443, 1447, 3036, 3106, 3130], "bonded_neighbours_Å": {"Ga6": "C126 1.96, N17 2.01, N20 2.04, N16 2.04", "C126": "H129 1.09, H128 1.09, H127 1.09, Ga6 1.96"}, "bader_charges_e": {"Ga6": 1.53, "C126": -0.42}, "gap_eV": {"r²SCAN+rVV10": 2.99, "HSE06-D3(BJ)": 3.84}, "band_edges_from_the_vacuum_eV": {"r²SCAN+rVV10": {"highest_filled": -7.13, "lowest_empty": -4.14}, "HSE06-D3(BJ)": {"highest_filled": -7.65, "lowest_empty": -3.81}}, "dipole_e_Å": 0.62}, {"state": "the arriving gas", "is": "a molecule of NH₃", "lengths_Å": {"N130–H131": 1.01}, "stiff_vibrations_per_cm": [1670, 1670, 3475, 3593, 3595], "bonded_neighbours_Å": {"N130": "H133 1.01, H131 1.01, H132 1.01", "H131": "N130 1.01"}, "bader_charges_e": {"N130": -1.05, "H131": 0.35}, "homo_lumo_gap_eV": {"r²SCAN+rVV10": 6.24, "HSE06-D3(BJ)": 6.76}}, {"state": "the path's start", "is": "a minimum", "energy_eV": -1.92, "lengths_Å": {"H131–C126": 2.5, "N130–H131": 1.02, "Ga6–C126": 1.97, "N130–Ga6": 3.8}, "bonded_neighbours_Å": {"Ga6": "C126 1.97, N17 2.01, N16 2.02, N20 2.03", "C126": "H129 1.09, H127 1.09, H128 1.09, Ga6 1.97", "N130": "H131 1.02, H132 1.02, H133 1.02, Ga1 2.04", "H131": "N130 1.02"}, "bader_charges_e": {"Ga6": 1.54, "C126": -0.42, "N130": -1.17, "H131": 0.44, "sum over the atoms from the gas": 0.14}, "gap_eV": {"r²SCAN+rVV10": 3.12, "HSE06-D3(BJ)": 3.98}, "dipole_e_Å": 1.08, "other_bonds_since_the_reactants": "Ga1–N130 formed"}, {"state": "the saddle", "is": "a saddle", "energy_eV": -0.43, "lengths_Å": {"H131–C126": 1.27, "N130–H131": 1.54, "Ga6–C126": 2.23, "N130–Ga6": 3.33}, "angles_deg": {"N130–H131–C126": 160, "Ga6–C126–H131": 72}, "imaginary_wavenumber_per_cm": 884, "bonded_neighbours_Å": {"Ga6": "N16 1.94, N17 1.95, N20 1.99, C126 2.23", "C126": "H129 1.09, H128 1.09, H127 1.10, H131 1.27, Ga6 2.23", "N130": "H133 1.02, H132 1.02, Ga1 1.91", "H131": "C126 1.27"}, "bader_charges_e": {"Ga6": 1.63, "C126": -0.44, "N130": -1.25, "H131": 0.34}, "gap_eV": {"r²SCAN+rVV10": 3.06, "HSE06-D3(BJ)": 3.92}, "dipole_e_Å": 0.97, "other_bonds_since_the_reactants": "Ga1–N130 formed"}, {"state": "the path's end", "is": "a minimum", "energy_eV": -0.69, "lengths_Å": {"H131–C126": 1.1, "N130–H131": 2.32, "Ga6–C126": 2.7, "N130–Ga6": 3.71}, "bonded_neighbours_Å": {"Ga6": "N16 1.91, N17 1.92, N20 1.95", "C126": "H129 1.09, H128 1.09, H127 1.09, H131 1.10", "N130": "H132 1.01, H133 1.01, Ga1 1.86", "H131": "C126 1.10"}, "bader_charges_e": {"Ga6": 1.63, "C126": -0.08, "N130": -1.29, "H131": 0.04}, "gap_eV": {"r²SCAN+rVV10": 2.34, "HSE06-D3(BJ)": 3.31}, "dipole_e_Å": 0.82, "other_bonds_since_the_reactants": "Ga1–N130 formed"}, {"state": "the surface after the step", "is": "a minimum", "lengths_Å": {"N130–Ga6": 2.09}, "stiff_vibrations_per_cm": [1544, 3425, 3520], "bonded_neighbours_Å": {"Ga6": "N16 1.95, N17 1.96, N20 2.05, N130 2.09", "N130": "H133 1.02, H132 1.02, Ga6 2.09, Ga1 2.10"}, "bader_charges_e": {"Ga6": 1.65, "N130": -1.29}, "gap_eV": {"r²SCAN+rVV10": 3.06, "HSE06-D3(BJ)": 3.91}, "band_edges_from_the_vacuum_eV": {"r²SCAN+rVV10": {"highest_filled": -6.81, "lowest_empty": -3.75}, "HSE06-D3(BJ)": {"highest_filled": -7.32, "lowest_empty": -3.41}}, "dipole_e_Å": 0.87, "other_bonds_since_the_reactants": "Ga1–N130 formed"}, {"state": "the leaving gas", "is": "a molecule of CH₄", "lengths_Å": {"H131–C126": 1.09}, "bonded_neighbours_Å": {"C126": "H131 1.09, H129 1.09, H127 1.09, H128 1.09", "H131": "C126 1.09"}, "bader_charges_e": {"C126": 0.02, "H131": -0.01}, "homo_lumo_gap_eV": {"r²SCAN+rVV10": 9.73, "HSE06-D3(BJ)": 10.18}}]}, "structures": {"about": "Positions in Å of the reacting groups and the atoms that hold them, with the vacuum along +z. The slab is periodic in its plane, so two bonded atoms may be printed a cell apart. The minima and saddles are r²SCAN+rVV10's.", "the path's start": "Ga1 3.78 0.00 16.16; Ga6 3.76 3.27 16.40; N16 4.72 1.64 15.69; N17 1.89 3.27 15.69; N20 4.73 4.90 15.68; C126 3.77 3.34 18.37; H127 3.71 4.38 18.71; H128 2.90 2.83 18.79; H129 4.69 2.92 18.79; N130 3.78 -0.08 18.21; H131 3.79 0.86 18.62; H132 4.59 -0.59 18.54; H133 2.94 -0.56 18.54", "the saddle": "Ga1 3.77 0.01 16.28; Ga6 3.77 3.22 16.22; N16 4.75 1.64 15.65; N17 1.89 3.26 15.69; N20 4.72 4.89 15.70; C126 3.72 3.24 18.45; H127 3.69 4.28 18.09; H128 2.82 3.17 19.07; H129 4.62 3.20 19.06; N130 3.72 0.49 18.12; H131 3.71 2.03 18.07; H132 4.56 0.22 18.64; H133 2.92 0.13 18.63", "the path's end": "Ga1 3.75 -0.02 16.36; Ga6 3.77 3.25 16.05; N16 4.74 1.64 15.68; N17 1.89 3.27 15.69; N20 4.73 4.90 15.69; C126 3.73 3.52 18.74; H127 3.65 4.42 18.13; H128 2.86 3.50 19.39; H129 4.66 3.57 19.29; N130 3.69 0.23 18.20; H131 3.72 2.55 18.21; H132 4.54 -0.03 18.69; H133 2.93 -0.27 18.65"}, "run_times": ["relaxations with the learned potential PET-MAD and D3(BJ) (129 atoms): 43 s on 8 vCPUs (AMD EPYC).", "search for the step's paths with the learned potential PET-MAD and D3(BJ) (133 atoms): 1,767 s on 16 vCPUs (Intel Xeon).", "r²SCAN+rVV10 relaxation in our DFT code, with the learned potential PET-MAD choosing the steps, 3 runs (128 to 133 atoms): 167 to 514 s each on 16 vCPUs (AMD EPYC 9755, Intel Xeon).", "r²SCAN+rVV10 single point in our DFT code, with a search for lower electronic states, 6 runs (128 to 133 atoms): 152 to 331 s each on 16 vCPUs (AMD EPYC, Intel Xeon).", "r²SCAN+rVV10 relaxation of a molecule in our DFT code, with the learned potential PET-MAD choosing the steps, 2 runs (4 to 5 atoms): 22 to 34 s each on 8 vCPUs (AMD EPYC, Intel Xeon).", "r²SCAN+rVV10 single point of a molecule in our DFT code, with a search for lower electronic states, 2 runs (4 to 5 atoms): 16 to 44 s each on 8 vCPUs (AMD EPYC, Intel Xeon).", "r²SCAN+rVV10 search for saddles and their ends in our DFT code, with the learned potential PET-MAD choosing the steps (133 atoms): 1,666 s on 16 vCPUs (Intel Xeon).", "rev-vdW-DF2 single point of a molecule in our DFT code, with a search for lower electronic states, 2 runs (4 to 5 atoms): 11 to 79 s each on 8 vCPUs (AMD EPYC, Intel Xeon).", "RPBE single point of a molecule in our DFT code, with a search for lower electronic states, 2 runs (4 to 5 atoms): 7 to 45 s each on 8 vCPUs (AMD EPYC, Intel Xeon).", "HSE06-D3(BJ) single point of a molecule in our DFT code, with a search for lower electronic states, 2 runs (4 to 5 atoms): 12 to 13 s each on 8 vCPUs (AMD EPYC).", "ωB97M-V single point of a molecule in our DFT code, with a search for lower electronic states, 2 runs (4 to 5 atoms): 30 to 35 s each on 8 vCPUs (AMD EPYC).", "rev-vdW-DF2 single point in our DFT code, with a search for lower electronic states (129 atoms): 137 s on 16 vCPUs (Intel Xeon 6975P-C).", "RPBE single point in our DFT code, with a search for lower electronic states (129 atoms): 163 s on 16 vCPUs (Intel Xeon).", "HSE06-D3(BJ) single point in our DFT code, with a search for lower electronic states (129 atoms): 1,076 s on 16 vCPUs (AMD EPYC).", "ωB97M-V single point in our DFT code, with a search for lower electronic states (129 atoms): 3,500 s on 16 vCPUs (AMD EPYC).", "rev-vdW-DF2 single points on 4 structures in our DFT code, with a search for lower electronic states (133 atoms): 758 s on 16 vCPUs (Intel Xeon).", "RPBE single points on 4 structures in our DFT code, with a search for lower electronic states (133 atoms): 671 s on 16 vCPUs (AMD EPYC).", "HSE06-D3(BJ) single points on 4 structures in our DFT code, with a search for lower electronic states (133 atoms): 5,345 s on 16 vCPUs (Intel Xeon).", "ωB97M-V single points on 4 structures in our DFT code, with a search for lower electronic states (133 atoms): 35,297 s on 16 vCPUs (Intel Xeon).", "r²SCAN+rVV10 force constants by finite differences in our DFT code, 5 runs (128 to 133 atoms): 939 to 3,351 s each on 16 vCPUs (AMD EPYC, Intel Xeon).", "r²SCAN+rVV10 force constants by finite differences in our DFT code, 2 runs (4 to 5 atoms): 49 to 66 s each on 8 vCPUs (AMD EPYC)."]}